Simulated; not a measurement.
{"formula": "TlGaP2S7", "space_group": "C2", "property": "spin–orbit splittings at the band edges", "method": {"name": "r²SCAN with spin–orbit coupling", "program": "dft", "known_error": "In our tests on 11 semiconductors with no atom heavier than tellurium, r²SCAN's split-off energies were typically 5% under the measured ones (in Carrier and Wei, arXiv:cond-mat/0403409), while its gaps are usually too narrow, and its spin splittings have had only one test against measurement (Sakano et al., arXiv:1205.3005)."}, "notes": ["The bands, and so the gap, were made self-consistent with spin–orbit coupling, with no atom moved.", "Coordinates of k are in the reciprocal axes of the conventional cell.", "The remaining notes are on the crystal's structure and ground state.", "The gap in r²SCAN is typically 20 to 30% too narrow, by our tests."], "structure": {"cell": {"a": 8.595, "b": 9.73, "c": 6.368, "beta": 96.75}, "sites": [["Tl", "2a", 0, 0, 0], ["Ga", "2b", 0, 0.5938, 0.5], ["P", "4c", 0.2023, 0.2521, 0.5777], ["S", "2b", 0, 0.1244, 0.5], ["S", "4c", 0.146, 0.4232, 0.7321], ["S", "4c", 0.166, 0.6265, 0.2182], ["S", "4c", 0.1837, 0.7721, 0.6793]], "relaxed_in": "r²SCAN", "starting_structure": "a calculated one from the Open Quantum Materials Database"}, "values": {"r²SCAN_gap_without_the_coupling_eV": 2.21, "r²SCAN_gap_with_the_coupling_eV": 2.17, "valence_top_at": "near k = (0.29, 0, −0.49)", "conduction_bottom_at": "near k = (0.04, 0, 0)", "valence_spin_splitting_meV": 5, "conduction_spin_splitting_meV": 10, "conduction_spin_splitting_coefficient_α_eV_Å": 0.17}, "ground_state": {"method": "r²SCAN", "program": "dft", "energy_above_hull_meV_per_atom": 38, "magnetic_order": "none"}, "notes_on_the_results": {"notes": ["Without the coupling, neither edge is a threefold level that lies clear of the other bands, so no split-off energy is given.", "Spins at the valence edge: the band's two branches lie 4.8 meV apart. The edge is a valley away from the k-points at which time reversal makes them meet, so it has no linear coefficient. Of such points the band comes nearest to the edge at the zone-boundary point k = (0, 0, 0.5), 27 meV lower, near which its branches part by 2αk, with α of 0.09 eV Å roughly along [0 0 1] and next to nothing across it.", "Spins at the conduction edge: the band's two branches lie 10 meV apart. The edge lies 0.031 Å⁻¹ from Γ, where time reversal makes them meet, and 2.1 meV lower than the band there. Near Γ they part by 2αk, with a linear coefficient α of 0.17 eV Å roughly along [3 0 1] and next to nothing across it. The spins keep mostly to one axis, along [1 0 0]. Their component along it makes up 99% of their squared length, with each direction of k weighted by its splitting squared. Rashba's pattern makes up 2% of the spins' squared length, with the same weights."]}, "run_times": {"this_property": ["r²SCAN+SOC single point with band energies (11 atoms, 36 k-points, with a search for the band edges over many further k-points): 36 s on 16 vCPUs (Intel Xeon)."]}}